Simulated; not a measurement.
{"formula": "Rh2Pt4Cu3", "space_group": "C2/m", "property": "relaxed structure and formation energy", "method": {"name": "r²SCAN", "program": "dft", "known_error": "On alloys and other crystals with few anions or none in our tests, it missed measured formation enthalpies by 0.05 eV per atom and volumes by 1.5% on average. Its competing phases and elements may have used any of our builds. Put on one zero, their energies agreed within 0.13 meV per atom in nine of ten, but about one magnetic run in fifty ended in another state."}, "notes": ["A learned potential took the relaxation's first steps, and DFT finished it. No distortion of lower symmetry was looked for, except any that an order of spins or orbitals brings, so the crystal may be unstable against one.", "The values with spin–orbit coupling rest on a further run, with no atom moved and the spins started along c. All the others leave it out.", "The hull is built from a list of measured and predicted phases of these elements, in the same method. Most of those were relaxed by a learned potential and then loosely by DFT, which in a few left the potential's cell as it was.", "In our tests the cohesive energies of 22 transition metals missed by 0.4 eV per atom on average, and a compound carries its elements' errors in proportion.", "The states at the Fermi level are averaged over about 0.1 eV.", "A label such as Pt1 counts that element's sites, in the structure's order.", "The formation energy is relative to fcc Rh, fcc Pt and fcc Cu.", "Our list of phases has no other structure of this formula, so none was compared.", "The magnetic orders were compared without spin–orbit coupling, which is strong on Rh, and can change which is lowest."], "caution": "Some of these results are doubtful; see the notes after them.", "values": {"formation_energy_eV_per_atom": -0.051, "energy_above_hull_meV_per_atom": 84, "cohesive_energy_eV_per_atom": 5.08, "band_gap_eV": 0.0, "states_at_fermi_level_per_eV_per_atom": 1.08, "unenhanced_sommerfeld_coefficient_mJ_per_K2_per_mol_of_atoms": 2.56, "density_g_per_cm3": 15.7, "volume_Å3_per_atom": 13.83, "magnetic_order": "antiferromagnetic", "kind_of_order_is_decided_in_this_method": false, "net_moment_μB_per_formula_unit": 0.0, "formation_energy_with_spin_orbit_eV_per_atom": -0.049, "band_gap_with_spin_orbit_eV": 0.0, "states_at_fermi_level_with_spin_orbit_per_eV_per_atom": 1.11, "dimensions_of_bonding": 3, "is_polar": false, "nearest_neighbours_Å": {"Pt–Cu": 2.6, "Rh–Cu": 2.66}, "neighbours": {"Rh": "4 Cu (2 at 2.66 and 2 at 2.67 Å), 4 Pt (2 at 2.68, 1 at 2.69 and 1 at 2.74 Å) and 4 Rh (2 at 2.71 and 2 at 2.72 Å) [cuboctahedron]", "Pt1": "3 Cu (2 at 2.66 and 1 at 2.77 Å), 3 Rh (2 at 2.68 and 1 at 2.69 Å) and 6 Pt (2 at 2.71, 2 at 2.72 and 2 at 2.77 Å) [cuboctahedron]", "Pt2": "6 Cu (2 at 2.60, 2 at 2.62 and 2 at 2.73 Å), 5 Pt (2 at 2.72, 1 at 2.73 and 2 at 2.77 Å) and 1 Rh at 2.74 Å [cuboctahedron]", "Cu1": "4 Pt at 2.62 Å, 4 Rh at 2.66 Å and 4 Cu (2 at 2.72 and 2 at 2.74 Å) [cuboctahedron]", "Cu2": "7 Pt at 2.60 to 2.77 Å, 2 Rh at 2.67 Å and 3 Cu (2 at 2.72 and 1 at 2.74 Å) [cuboctahedron]"}, "lowest_mixture_of_other_formulas": [{"formula": "PtCu", "space_group": "R-3m", "share_of_atoms": 0.444, "formation_energy_eV_per_atom": -0.184, "structure_is_from": "the Materials Project"}, {"formula": "RhPt2Cu", "space_group": "Cmmm", "share_of_atoms": 0.444, "formation_energy_eV_per_atom": -0.12, "structure_is_from": "Alexandria"}, {"formula": "Rh", "share_of_atoms": 0.111}], "energy_above_that_mixture_meV_per_atom": 84}, "structure": {"cell": {"a": 13.826, "b": 2.723, "c": 6.618, "beta": 92.22}, "sites": [["Rh", "4i", 0.3346, 0, 0.0023], ["Pt", "4i", 0.2242, 0, 0.3289], ["Pt", "4i", 0.4503, 0, 0.6746], ["Cu", "2a", 0, 0, 0], ["Cu", "4i", 0.1104, 0, 0.6648]], "relaxed_in": "r²SCAN", "before_relaxation": {"source": "a calculated one from the Alexandria database", "space_group": "C2/m", "cell": {"a": 14.009, "b": 2.74, "c": 6.696, "beta": 91.9}, "sites": [["Rh", "4i", 0.3342, 0, 0.0014], ["Pt", "4i", 0.2241, 0, 0.33], ["Pt", "4i", 0.4497, 0, 0.6737], ["Cu", "2a", 0, 0, 0], ["Cu", "4i", 0.1103, 0, 0.6655]]}}, "notes_on_the_results": {"notes": ["The magnetic order is undecided, since the lowest states are too close to rank with confidence. Only some starts reach its moments, and DFT often gives such a metal moments that the real one lacks, so this one's may not be real.", "Spin–orbit coupling takes its largest spin moment from 0.49 to 0.26 μB."]}, "run_times": {"relaxation_and_ground_state": ["The learned potential PET-MAD, first guess at the structure, which DFT may not use (9 atoms): 12 s on 4 vCPUs (Intel Xeon).", "r²SCAN single point, 4 runs (9 atoms): from 20 s (270 k-points, light settings) to 32 s (80 k-points, spin-polarised) on 4 vCPUs (Intel Xeon), summing to 1.8 min.", "r²SCAN single point, 22 runs: from 12 s (9 atoms, 270 k-points, spin-polarised, light settings) to 75 s (18 atoms, 160 k-points, spin-polarised, light settings) on 16 vCPUs, summing to 11 min.", "r²SCAN relaxation, 3 runs: from 13 s (9 atoms, 320 k-points, 4 steps) to 45 s (18 atoms, 360 k-points, spin-polarised, 4 steps) on 16 vCPUs, summing to 76 s.", "r²SCAN single point with band energies (18 atoms, 360 k-points, bands at 261 k-points, spin-polarised): 2.4 min on 16 vCPUs (Intel Xeon).", "r²SCAN single point with density of states (18 atoms, 96 k-points, 768-point k-mesh for the density of states, spin-polarised): 66 s on 16 vCPUs (Intel Xeon).", "r²SCAN+SOC single point with density of states (18 atoms, 96 k-points, 768-point k-mesh for the density of states): 3.1 min on 16 vCPUs (Intel Xeon).", "Together these used 5.3 vCPU-hours."]}}